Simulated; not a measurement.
{"series": "Crystals of M2(tBu)4(CH5N2)2 (tBu is C[C-](C)C; CH5N2 is CN[NH-])", "what_changes": "the metal M, or the crystal's form", "about": "These values are gathered from the members' own records, and the series may have further members that aren't given here. A pair of members is compared in the methods that have both. The methods disagree on it if two put it in opposite orders, each by more than any stated margin, and it's otherwise too close to tell if one is within that margin. Signs are counted likewise. A percentage is null where the mean size is within the margin. Agreement between methods doesn't show that they're right.", "quantities": [{"quantity": "the static energy of sublimation, in kJ/mol", "methods_and_checks": ["Plane-wave PAW DFT in VASP 6.6.1, at 520 eV, without spin–orbit coupling. rev-vdW-DF2 relaxed the crystal, with its cell and in its starting symmetry unless a mode at Γ proved clearly unstable, and the free molecule. r²SCAN-D4, r²SCAN+rVV10 and, in all but the dearest crystals, PBE0-D4 are single points on those structures. The compound is taken to stay this crystal and to evaporate whole: melting, other crystal forms, the loss of a ligand and decomposition weren't calculated, so a value doesn't show that it can be sublimed. In a check against measurements, rev-vdW-DF2 met our marks for enthalpies and temperatures, but missed our mark for changes between like compounds. They're mostly halides, carbonyls, cyclopentadienyls and β-diketonates, with no amide or alkoxide. Some vibrations, single points and gases' shapes were redone after its first scores. On 69 measured crystals the enthalpy's mean error was 13% in rev-vdW-DF2, 13% in r²SCAN-D4, 19% in r²SCAN+rVV10 and 11% in PBE0-D4, with biases of +8%, +3%, +17% and +3%. Part of that is the measurements', as two of one compound differ by 13% on average, in the 39 that have several. In rev-vdW-DF2 the change between 92 like pairs was off by 14 kJ/mol (81% of its mean size), with the right sign in 40 of the 53 changes of 10 kJ/mol or more. On 29, the kelvins at which a measured pressure is reached were off by 8%, 12%, 8% and 12%, in that order of methods, and the pressures by a mean 1.0, 1.6, 1.0 and 1.7 powers of ten. For the 16 metal-organics, hypothetical packings included, log10 of the calculated pressure over the measured one averaged +1.2, +1.9, +0.1 and +2.4, and 9 M(acac)3's entropies of sublimation were 12 to 20% too high, which r²SCAN+rVV10's high enthalpies offset. Hypothetical packings were off by 24% in 25 enthalpies and 15% in 6 temperatures, in rev-vdW-DF2. The worst temperature, ZrBr4's, was off by -44%."], "members": [{"member": "Al2(tBu)4(CH5N2)2 in P2_1/c, hypothetical, packed as its analogue in COD 4301210", "rev-vdW-DF2": 145.1, "r²SCAN-D4": 128.0, "r²SCAN+rVV10": 150.3, "PBE0-D4": 114.1}, {"member": "Ga2(tBu)4(CH5N2)2 in P2_1/c, COD 4301210", "rev-vdW-DF2": 142.1, "r²SCAN-D4": 129.4, "r²SCAN+rVV10": 148.9, "PBE0-D4": 118.0}], "agreement": {"margin": 2.0, "all methods": {"on_each_member's_sign": {"agree": 2, "disagree": 0}, "on_each_pair's_order": {"agree": 0, "disagree": 1}}, "r²SCAN-D4 against rev-vdW-DF2": {"on_each_member's_sign": {"agree": 2, "disagree": 0}, "on_each_pair's_order": {"agree": 0, "disagree": 0, "too_close_to_tell": 1}, "mean_difference": -14.9, "mean_absolute_difference_as_percent_of_the_mean_size": 10.4, "mean_absolute_difference_in_changes_between_members_as_percent_of_their_mean_size": 146.7}, "r²SCAN+rVV10 against rev-vdW-DF2": {"on_each_member's_sign": {"agree": 2, "disagree": 0}, "on_each_pair's_order": {"agree": 0, "disagree": 0, "too_close_to_tell": 1}, "mean_difference": 6.0, "mean_absolute_difference_as_percent_of_the_mean_size": 4.2, "mean_absolute_difference_in_changes_between_members_as_percent_of_their_mean_size": 53.3}, "PBE0-D4 against rev-vdW-DF2": {"on_each_member's_sign": {"agree": 2, "disagree": 0}, "on_each_pair's_order": {"agree": 0, "disagree": 1}, "mean_difference": -27.5, "mean_absolute_difference_as_percent_of_the_mean_size": 19.2, "mean_absolute_difference_in_changes_between_members_as_percent_of_their_mean_size": 230.0}}}]}